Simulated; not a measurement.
{"step": "Zn(C2H5)2* + MoCl4* → Zn(C2H5)2Cl* + MoCl3*", "face": "Mo(110)", "about": "Part of a network of reactions for the thermal atomic layer deposition of Mo on itself. The slab was cut from the crystal at rev-vdW-DF2's lattice (a = 3.149 Å), and is 6.7 Å thick, with its lowest 50% of atoms held. In rev-vdW-DF2's tests of this slab with Cl, CO and an adatom, a finer k-mesh than the energies' moved an energy of adsorption by up to 0.03 eV (1.5%), a wider cell (where the site was the same) by 0.02 eV (0.8%), and more held layers by 0.02 eV (0.9%), where the percentages are of those energies' mean size. ", "method": "Plane-wave PAW DFT in our DFT code. rev-vdW-DF2 made the structures and vibrations, from starts that learned potentials proposed, and r²SCAN+rVV10, optB88-vdW and RPBE are single points on those structures. optB88-vdW is close kin to rev-vdW-DF2, so their agreement shows little, and RPBE has no dispersion, so it binds large fragments too weakly. A star marks what is adsorbed. Each fragment is alone in its cell on a clean face, where a film that grows is crowded and rough. Energies are electronic, with no zero-point energy unless they say so. The slab is Mo64, with its lowest 32 atoms held, in a cell of 1.12 nm² by 25 Å, with a dipole correction. Its k-mesh is 2×2 shifted for structures and 3×3 for energies, which are extrapolated from a Gaussian smearing of 0.2 eV. Each energy had a search for lower electronic states. rev-vdW-DF2's also tested for a magnet, and the other methods have spin only where it found one. Reactants and products are each at their lowest found, and apart, from runs that aren't among those timed here. For a metal complex that any cycle doses, a whole silane, H2, O2, O3 and N2O, that is only among the forms in which it lands from the gas.", "search": "The learned potential PET-MAD began 36 scans and 80 guesses with the bonds half made, and refined the lowest.", "known_errors": ["Against 9 binding energies of H, O and small molecules on Ru, Rh and Ir, derived from measurements, the mean absolute error was 0.33 eV (29% of the mean size) in rev-vdW-DF2, 0.49 (43%) in r²SCAN+rVV10, 0.33 (29%) in optB88-vdW and 0.29 (25%) in RPBE. In rev-vdW-DF2, all of them were too strong. RPBE's error is mostly that of NH₃ and two alkanes, which it binds too weakly or not at all. In rev-vdW-DF2, 7 differences between them of over 0.2 eV (0.61 on average) were 25% off, and 100% had the right sign. So rev-vdW-DF2 missed our pass mark (0.2 eV and 25%, with differences under 50% off and 85% right in sign). Trends between faces are barely tested. No measured case had a halogen, a precursor or a large ligand, or was on Mo or a compound.", "In all 26 whole reactions that were checked against tabulated enthalpies (of metal halides, carbonyls and RuO₄), all four methods put the way from the gaseous precursor to the film too far uphill, by a mean 1.6 to 1.9 eV a molecule (47% to 57% of the mean size). Their spread doesn't show this error, and how it's shared among the steps is unknown.", "A random 162 steps were searched again on PET-MAD alone, about three times as hard and from another seed. In rev-vdW-DF2 its top was over 0.1 eV lower (about 14% of a typical barrier) in 24, and that much higher in 11. Only 10 of the lower ones were converged saddles that lead to the products, and those were at most 0.5 eV lower.", "As a test of the program alone, VASP made r²SCAN+rVV10 single points on the same structures for 1099 steps of smaller fragments without spin. Its barriers differed from our DFT code's by a mean 0.004 eV (0.6% of their mean size), and by at most 0.03."], "outcome": "Its barrier is unknown, which doesn't show that the step is slow. The search with the potential found no path from these reactants to these products.", "notes": ["Zn(C2H5)2Cl* has no energy, as it relaxed to Zn(C2H5)* + C2H5* + Cl*."], "run_times": ["a search for a fragment's poses with the learned potential PET-MAD (115 atoms): 2,025 s on 16 vCPUs (Intel Xeon).", "a search for a step's saddles with the learned potential PET-MAD (120 atoms): 2,793 s on 16 vCPUs (AMD EPYC)."]}